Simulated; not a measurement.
{"material": "amorphous SiO₂/largely crystalline HfO₂ with an oxide layer of 75% Mo and 25% Gd", "family": "dipole layers between amorphous silica and largely crystalline hafnia", "design": {"dopant": "Mo", "codopant": "Gd", "share": 25}, "added_cations_1e14_per_cm2": {"Gd": 1.81, "Mo": 5.44}, "method": "Learned potentials made this structure. NEP89 quenched the two films, and PET-MAD relaxed them, and then, with every mass set to 25 u, melted the middle of the stack at 5000 K, held it at 3200 K for 4.5 ps, cooled it to 1400 K in 9 ps and then to 100 K, and relaxed it. r²SCAN in VASP at 420 eV (PAW, Γ point, dipole correction) then relaxed it for up to 12 steps, towards 0.12 eV/Å. Atoms tagged 0 stayed where the potentials put them, and those tagged 2 moved as one body. A threshold shift is the vacuum step of a blank, which is the same stack with a layer of HfO₂, less this stack's. The learned potential is poor for open 4f shells, so it melted Y in place of Gd, and only the DFT relaxation tells the two apart. There Gd is trivalent, with its 4f electrons held in the core, so their levels are left out of the gap. Our DFT code has no PAW file of Eu, Gd or Yb with 4f in the core, so VASP calculated these cells. The undoped ones are our DFT code's.", "check_against_measurements": "This method missed its check: for six elements, differences between mean shifts were 0.32 V off, where 0.25 was allowed and predicting no change gives 0.44. That supports a large change's direction, and not its size. The other quantities are unchecked. Measured with Gd alone, in other stacks: about −0.35 V from a cap of unknown dose, though +0.11 V without the gate's silicon overlayer (Caraveo-Frescas et al., Applied Physics Letters, 2012). No measured shift was compared for Mo.", "limits": "There is no silicon channel, gate metal or fixed charge, and the layer was put at the interface by hand. The potentials have no explicit long-range electrostatics. PET-MAD's energies favour large dipoles more than r²SCAN's do, so it probably exaggerates differences between layers. The slab's free faces can set its gap. The melt's height is fixed by an assumed volume for each oxide, which the added thickness mostly repeats.", "note": "This is one small glass. Its step scatters from glass to glass by 0.6 to 1.2 V, depending on the layer, so only the mean of many is a prediction. A state's shares are of its weight inside VASP's PAW spheres, and another division would give other shares.", "zero_of_the_shifts": "The blank only adds HfO₂ to HfO₂, which should shift nothing, yet its vacuum step lies 0.26 ± 0.05 V from that of the stack with no layer, for an unknown cause. So the zero of these shifts is unsure by about that much, and those from the blank were mostly more negative than the measured ones.", "threshold_shift_of_all_cells_V": {"mean": -0.372, "standard_error": 0.076, "cells": 127, "mean_from_the_stack_with_no_layer": -0.111}, "r2SCAN": {"vacuum_step_hafnia_less_silica_eV": -0.948, "slab_gap_eV": 2.472, "highest_filled_state_shares": {"O": 0.95, "Si": 0.0, "Hf": 0.05, "Mo": 0.0, "Gd": 0.0}, "lowest_empty_state_shares": {"O": 0.24, "Si": 0.0, "Hf": 0.01, "Mo": 0.74, "Gd": 0.0}, "threshold_shift_V": -0.441, "largest_force_left_eV_per_angstrom": 0.192, "dopants": {"Gd": {"effective_coordination_number": 5.04, "oxygen_bond_angstrom": 2.279, "share_of_its_oxygens_on_Si": 0.0, "share_of_its_oxygens_on_Hf": 0.3}, "Mo": {"effective_coordination_number": 3.82, "oxygen_bond_angstrom": 1.78, "share_of_its_oxygens_on_Si": 0.09, "share_of_its_oxygens_on_Hf": 0.3}}, "Si_O_Si_bridges": 47, "oxygens_on_one_Si": 2, "O_O_bonds": 0}, "structure_from_the_learned_potentials": {"cell_angstrom": [10.5, 10.5, 30.0], "elements": "O O O Si O O Si Si O O O O O O Si O O Si Si O O O Si O O Si Si Si Si O O O Si Si O O O O O O O O O Si O Si O O O O O O Si Si Si O Si O Si O Si O O Si O Si Si O O O O O O O Hf O O O Hf O O O Hf O O O O Hf Hf Hf O Hf Hf Hf O Hf Hf O Hf O Hf Hf O O O Hf Hf O O O O O Hf O O O Hf O O O Hf Hf O Hf O Hf Hf O O O O O O O O O Hf O O O O O O O O Mo Gd O Mo O O O O O Mo O O Mo O Mo O O Gd Mo O O O O O O O O O", "tags": "00101011101100111000011000001111010101111000110011001100011111110000110021212221121112122211212111211121221221111212221222212111111222112222121211111111111111111111111111111", "positions_angstrom": [[1.993, 1.491, 8.602], [4.124, 2.274, 7.205], [1.977, 9.182, 12.039], [9.264, 4.665, 5.681], [8.674, 8.82, 9.642], [5.684, 2.677, 5.174], [4.856, 10.14, 9.231], [3.801, 4.284, 10.784], [8.248, 0.778, 10.151], [8.797, 4.752, 7.236], [7.444, 8.336, 11.93], [0.895, 5.743, 9.43], [2.145, 7.383, 7.666], [10.11, 0.345, 8.358], [6.43, 5.464, 10.164], [9.992, 8.904, 12.014], [3.499, 3.65, 9.349], [0.971, 0.713, 7.595], [4.201, 2.12, 5.6], [4.209, 0.537, 5.238], [8.827, 8.846, 5.691], [4.541, 3.152, 11.656], [8.714, 10.29, 8.949], [0.707, 1.694, 6.312], [6.186, 9.282, 5.67], [2.077, 8.446, 6.433], [9.853, 7.606, 6.001], [4.667, 9.713, 6.058], [4.839, 1.622, 11.299], [3.446, 9.667, 15.315], [7.522, 4.895, 11.237], [6.565, 4.585, 8.805], [0.854, 7.152, 8.63], [8.788, 3.88, 11.045], [7.365, 2.613, 7.305], [4.892, 5.477, 10.67], [4.688, 10.034, 7.647], [3.647, 9.408, 10.048], [0.939, 6.754, 11.894], [0.858, 8.303, 9.785], [3.633, 0.758, 11.96], [10.065, 7.369, 7.627], [2.804, 2.816, 5.027], [7.881, 3.848, 8.222], [4.867, 1.204, 9.713], [7.879, 1.17, 11.689], [1.689, 9.894, 7.037], [1.978, 3.761, 7.304], [10.215, 4.502, 11.434], [6.825, 6.954, 9.756], [3.549, 8.567, 5.757], [7.71, 10.076, 7.694], [3.427, 9.676, 11.631], [0.984, 5.398, 11.031], [2.926, 2.761, 8.172], [8.186, 3.61, 5.008], [1.425, 3.113, 5.918], [6.165, 9.443, 9.85], [8.624, 9.034, 12.816], [8.348, 0.135, 12.837], [7.269, 8.373, 10.319], [8.571, 2.593, 11.985], [6.287, 1.268, 11.873], [0.809, 8.282, 11.406], [9.304, 6.249, 5.264], [7.235, 2.443, 5.682], [7.643, 9.903, 6.083], [7.726, 0.898, 5.392], [8.81, 3.438, 9.478], [2.393, 4.715, 11.416], [0.268, 4.088, 5.348], [0.856, 7.983, 5.449], [8.215, 4.793, 24.939], [1.494, 8.34, 21.033], [1.671, 3.04, 24.563], [2.618, 7.829, 17.391], [8.213, 1.294, 24.935], [0.2, 10.042, 23.178], [9.586, 8.291, 23.465], [9.27, 1.254, 21.34], [6.457, 10.057, 19.37], [0.198, 3.043, 23.176], [5.25, 8.409, 19.666], [9.289, 10.036, 19.44], [6.73, 4.81, 21.109], [2.923, 10.048, 22.98], [4.028, 8.406, 21.353], [1.672, 10.042, 24.566], [1.672, 6.54, 24.559], [6.923, 6.541, 24.567], [1.175, 6.511, 19.361], [2.55, 3.029, 20.883], [4.338, 8.293, 23.462], [2.575, 10.069, 20.888], [2.966, 8.293, 24.932], [7.907, 10.03, 20.863], [7.956, 6.474, 20.868], [9.317, 8.239, 21.295], [6.919, 3.041, 24.564], [3.919, 9.986, 19.337], [7.791, 3.017, 20.901], [0.039, 4.772, 19.601], [0.523, 1.292, 24.992], [9.536, 4.792, 17.588], [2.966, 4.791, 24.93], [9.586, 1.292, 23.464], [10.441, 1.332, 19.609], [5.775, 8.295, 24.992], [5.448, 3.04, 23.174], [3.763, 3.089, 19.174], [4.021, 1.328, 21.214], [1.448, 1.274, 21.088], [5.311, 1.248, 19.536], [2.924, 6.543, 22.976], [6.804, 5.978, 18.916], [5.45, 6.543, 23.177], [4.333, 1.291, 23.464], [0.525, 4.794, 24.989], [4.363, 5.027, 17.684], [8.174, 10.042, 22.981], [6.921, 10.042, 24.564], [9.584, 4.792, 23.465], [8.216, 8.292, 24.937], [5.205, 4.708, 19.629], [0.525, 8.289, 24.99], [2.581, 6.561, 20.877], [0.032, 8.306, 19.537], [4.031, 4.674, 21.292], [9.34, 4.887, 21.291], [1.314, 10.085, 19.119], [6.778, 8.13, 20.934], [8.172, 6.542, 22.981], [0.2, 6.541, 23.17], [5.774, 4.791, 24.989], [9.176, 3.042, 19.521], [1.516, 4.792, 21.129], [4.337, 4.791, 23.46], [5.772, 1.291, 24.99], [2.919, 3.037, 22.977], [2.965, 1.293, 24.94], [6.351, 3.023, 19.269], [8.17, 3.045, 22.98], [4.157, 6.612, 19.58], [5.452, 10.043, 23.171], [8.171, 7.065, 16.467], [4.032, 6.807, 17.084], [5.951, 2.36, 16.076], [4.54, 8.999, 12.619], [4.899, 9.752, 14.318], [8.061, 2.011, 15.5], [3.958, 3.302, 15.812], [10.02, 1.519, 17.554], [5.322, 7.962, 17.616], [1.788, 4.524, 17.058], [7.995, 5.621, 17.475], [2.172, 1.725, 17.145], [10.264, 8.418, 17.333], [9.073, 8.855, 16.098], [6.997, 4.495, 16.59], [2.962, 3.319, 17.271], [0.267, 2.625, 15.018], [9.162, 6.653, 19.249], [2.895, 10.181, 17.394], [9.741, 1.552, 15.815], [4.918, 1.184, 17.523], [7.926, 9.836, 16.825], [5.44, 0.931, 14.462], [4.157, 6.658, 15.41], [8.763, 8.361, 14.268], [1.163, 3.071, 19.331], [10.133, 10.281, 15.329], [6.111, 8.804, 14.989], [6.764, 1.282, 21.087]]}, "structure_after_r2SCAN": {"cell_angstrom": [10.5, 10.5, 30.0], "elements": "O O O Si O O Si Si O O O O O O Si O O Si Si O O O Si O O Si Si Si Si O O O Si Si O O O O O O O O O Si O Si O O O O O O Si Si Si O Si O Si O Si O O Si O Si Si O O O O O O O Hf O O O Hf O O O Hf O O O O Hf Hf Hf O Hf Hf Hf O Hf Hf O Hf O Hf Hf O O O Hf Hf O O O O O Hf O O O Hf O O O Hf Hf O Hf O Hf Hf O O O O O O O O O Hf O O O O O O O O Mo Gd O Mo O O O O O Mo O O Mo O Mo O O Gd Mo O O O O O O O O O", "tags": "00101011101100111000011000001111010101111000110011001100011111110000110021212221121112122211212111211121221221111212221222212111111222112222121211111111111111111111111111111", "positions_angstrom": [[1.993, 1.491, 8.602], [4.124, 2.274, 7.205], [1.919, 9.192, 12.008], [9.264, 4.665, 5.681], [8.669, 8.791, 9.627], [5.684, 2.677, 5.174], [4.84, 10.114, 9.233], [3.796, 4.237, 10.812], [8.261, 0.722, 10.196], [8.797, 4.752, 7.236], [7.392, 8.341, 11.911], [0.904, 5.741, 9.429], [2.145, 7.383, 7.666], [10.11, 0.345, 8.358], [6.434, 5.428, 10.18], [9.942, 8.83, 12.086], [3.497, 3.617, 9.371], [0.971, 0.713, 7.595], [4.201, 2.12, 5.6], [4.209, 0.537, 5.238], [8.827, 8.846, 5.691], [4.472, 3.074, 11.693], [8.717, 10.275, 8.954], [0.707, 1.694, 6.312], [6.186, 9.282, 5.67], [2.077, 8.446, 6.433], [9.853, 7.606, 6.001], [4.667, 9.713, 6.058], [4.837, 1.558, 11.339], [3.217, 9.338, 15.345], [7.53, 4.843, 11.237], [6.564, 4.576, 8.805], [0.854, 7.152, 8.63], [8.8, 3.832, 11.047], [7.365, 2.613, 7.305], [4.906, 5.41, 10.701], [4.688, 10.034, 7.647], [3.645, 9.356, 10.047], [0.916, 6.732, 11.896], [0.814, 8.291, 9.797], [3.69, 0.638, 12.015], [10.065, 7.369, 7.627], [2.804, 2.816, 5.027], [7.881, 3.848, 8.222], [4.852, 1.166, 9.746], [7.89, 1.132, 11.73], [1.689, 9.894, 7.037], [1.978, 3.761, 7.304], [10.225, 4.466, 11.414], [6.825, 6.918, 9.774], [3.549, 8.567, 5.757], [7.71, 10.076, 7.694], [3.412, 9.584, 11.637], [0.984, 5.381, 11.029], [2.926, 2.761, 8.172], [8.186, 3.61, 5.008], [1.425, 3.113, 5.918], [6.159, 9.414, 9.817], [8.555, 8.981, 12.849], [8.335, 0.093, 12.89], [7.257, 8.352, 10.3], [8.602, 2.55, 11.996], [6.3, 1.265, 11.906], [0.757, 8.26, 11.421], [9.304, 6.249, 5.264], [7.235, 2.443, 5.682], [7.643, 9.903, 6.083], [7.726, 0.898, 5.392], [8.799, 3.404, 9.474], [2.393, 4.706, 11.42], [0.268, 4.088, 5.348], [0.856, 7.983, 5.449], [7.6, 4.56, 24.989], [0.927, 8.104, 21.109], [1.056, 2.807, 24.613], [2.069, 7.485, 17.377], [7.598, 1.061, 24.985], [-0.416, 9.808, 23.228], [8.971, 8.057, 23.514], [8.682, 1.03, 21.397], [5.887, 9.812, 19.465], [-0.418, 2.809, 23.226], [4.68, 8.172, 19.746], [8.735, 9.814, 19.518], [6.157, 4.58, 21.167], [2.307, 9.815, 23.03], [3.445, 8.159, 21.401], [1.056, 9.808, 24.616], [1.057, 6.307, 24.609], [6.307, 6.308, 24.617], [0.604, 6.275, 19.451], [1.992, 2.793, 20.938], [3.723, 8.06, 23.512], [1.999, 9.834, 20.94], [2.351, 8.06, 24.982], [7.34, 9.793, 20.925], [7.377, 6.237, 20.927], [8.731, 8.012, 21.358], [6.303, 2.807, 24.614], [3.366, 9.752, 19.406], [7.226, 2.779, 20.96], [-0.502, 4.517, 19.7], [-0.092, 1.059, 25.042], [9.112, 4.622, 17.694], [2.351, 4.557, 24.98], [8.97, 1.058, 23.514], [9.89, 1.101, 19.681], [5.159, 8.062, 25.042], [4.832, 2.807, 23.224], [3.237, 2.839, 19.243], [3.435, 1.091, 21.286], [0.878, 1.036, 21.142], [4.755, 1.008, 19.639], [2.309, 6.31, 23.026], [6.279, 5.742, 18.973], [4.835, 6.31, 23.227], [3.718, 1.057, 23.514], [-0.09, 4.561, 25.039], [3.947, 4.739, 17.726], [7.558, 9.808, 23.031], [6.306, 9.808, 24.614], [8.968, 4.558, 23.514], [7.601, 8.058, 24.987], [4.668, 4.467, 19.695], [-0.09, 8.055, 25.04], [2.014, 6.318, 20.933], [-0.523, 8.084, 19.634], [3.454, 4.442, 21.339], [8.755, 4.66, 21.349], [0.763, 9.832, 19.195], [6.205, 7.877, 20.989], [7.557, 6.308, 23.031], [-0.415, 6.308, 23.22], [5.158, 4.558, 25.039], [8.626, 2.812, 19.592], [0.954, 4.555, 21.203], [3.722, 4.558, 23.51], [5.157, 1.058, 25.04], [2.304, 2.804, 23.027], [2.349, 1.06, 24.99], [5.809, 2.778, 19.355], [7.554, 2.812, 23.03], [3.59, 6.362, 19.614], [4.837, 9.809, 23.221], [7.747, 6.864, 16.489], [3.534, 6.518, 17.145], [5.697, 2.05, 16.217], [4.431, 8.774, 12.627], [4.72, 9.346, 14.41], [7.813, 1.832, 15.446], [3.672, 2.945, 15.829], [9.58, 1.353, 17.638], [4.736, 7.78, 17.688], [1.476, 4.207, 17.008], [7.562, 5.449, 17.573], [1.761, 1.431, 17.186], [9.779, 8.21, 17.457], [8.656, 8.633, 16.159], [6.616, 4.268, 16.696], [2.631, 2.99, 17.264], [0.048, 2.362, 15.086], [8.587, 6.457, 19.304], [2.426, 9.846, 17.391], [9.458, 1.336, 15.87], [4.46, 0.95, 17.622], [7.503, 9.69, 16.783], [5.397, 0.467, 14.622], [3.716, 6.356, 15.476], [8.54, 8.244, 14.282], [0.614, 2.842, 19.416], [9.857, 10.045, 15.497], [5.832, 8.268, 15.065], [6.195, 1.047, 21.157]]}, "run_times": ["melt and quench of 2 cells with the learned potential PET-MAD, 64 runs (173 atoms): 2,677 to 6,083 s each on 4 vCPUs (AMD EPYC, Intel Xeon).", "r²SCAN relaxation in VASP, 128 runs (173 atoms): 1,698 to 10,120 s each on 16 vCPUs (AMD EPYC, Intel Xeon).", "HSE06 single point in VASP, 4 runs (173 atoms): 1,449 to 2,208 s each on 16 vCPUs (AMD EPYC, Intel Xeon)."]}